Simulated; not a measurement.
{"formula": "C2H10CeCl3O3", "space_group": "P-1", "property": "band gap", "method": {"name": "HSE06, without phonons or spin–orbit coupling", "program": "dft", "known_error": "We have no test on such magnets, and in our tests on 44 magnetic insulators of 3d metals HSE06 missed the measured gap by 0.7 eV on average."}, "notes": ["Coordinates of k are in the reciprocal axes of the conventional cell.", "The remaining notes are on the crystal's structure and ground state.", "r²SCAN leaves the 4f electron of trivalent Ce at the Fermi level, which can make an insulator a metal. A partly filled 4f shell has several states in r²SCAN, and a calculation can end in one that is up to 0.1 eV per atom above the lowest.", "r²SCAN+rVV10 can choose the wrong magnetic order, or give one to a crystal that really has none."], "caution": "The crystal's structure or ground state is in some doubt; see the notes after the results.", "values": {"band_gap_eV": 4.64, "gap_type": "direct", "valence_top_at": "Γ", "conduction_bottom_at": "Γ", "least_direct_gap_eV": 4.64}, "structure": {"cell": {"a": 6.718, "b": 8.518, "c": 8.918, "alpha": 106.4, "beta": 109.27, "gamma": 99.84}, "sites": [["Ce", "2i", 0.0123, 0.2873, 0.1063], ["H", "2i", 0.0556, 0.9793, 0.3446], ["H", "2i", 0.1212, 0.8195, 0.5678], ["H", "2i", 0.2934, 0.5997, 0.7276], ["H", "2i", 0.2857, 0.6904, 0.5139], ["H", "2i", 0.2585, 0.1134, 0.5519], ["H", "2i", 0.3328, 0.3144, 0.4526], ["H", "2i", 0.3388, 0.0133, 0.3848], ["H", "2i", 0.4058, 0.8762, 0.7061], ["H", "2i", 0.4051, 0.6907, 0.1558], ["H", "2i", 0.4952, 0.8233, 0.0843], ["C", "2i", 0.2178, 0.0724, 0.415], ["C", "2i", 0.2573, 0.7709, 0.6192], ["O", "2i", 0.1929, 0.6698, 0.7092], ["O", "2i", 0.2122, 0.2168, 0.3629], ["O", "2i", 0.37, 0.7777, 0.1079], ["Cl", "2i", 0.0657, 0.384, 0.838], ["Cl", "2i", 0.2358, 0.0593, 0.9715], ["Cl", "2i", 0.4491, 0.5153, 0.2868]], "relaxed_in": "r²SCAN+rVV10", "starting_structure": "a measured one from the Crystallography Open Database"}, "ground_state": {"method": "r²SCAN+rVV10", "program": "dft", "energy_above_hull_meV_per_atom": 81, "band_gap_eV": 1.01, "magnetic_order": "ferromagnetic", "kind_of_order_is_decided_in_this_method": false}, "notes_on_the_results": {"notes": ["Both edges belong to the majority spin.", "The valence bands are as high at the zone-boundary point k = (0, 0.5, −0.5), to within 0.01 eV.", "The conduction bands are as low at the zone-boundary point k = (0, 0, 0.5), to within 0.01 eV.", "The remaining notes are on the crystal's structure and ground state.", "The magnetic order is undecided, since the lowest states are too close to rank with confidence."]}, "run_times": {"this_property": ["HSE06 single point with band energies (38 atoms, 18 k-points, bands at 7 k-points, spin-polarised): 27 min on 16 vCPUs (AMD EPYC)."]}}